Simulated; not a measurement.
{"formula": "Ba2SeS", "space_group": "R-3m", "property": "point defect", "of": {"defect": "F on S's site"}, "method": {"name": "r²SCAN+rVV10 supercell at one k-point, searched from several starting structures in PBEsol, corrected for its size, and set against HSE06's band edges", "program": "VASP 6.6.1, with our DFT code for the band edges and the permittivity, and pydefect 0.10.1 for the correction"}, "notes": ["Charges from +1 to −1 were calculated, in a supercell of 48 atoms whose images lie 12.2 Å apart. There, at one mean-value k-point, away from Γ, VASP relaxed ten defect structures with PBEsol, and then, with r²SCAN+rVV10, the best at each charge that the defect held. A relaxation stops, often at its first step in the second functional, once it is predicted to gain under 4 meV more in the first or 8 meV in the second, and that gain is counted. One that runs out of steps may have up to 50 meV left. The size correction (after Kumagai and Oba) uses a static permittivity of 12.3 to 12.4 by axis.", "The remaining notes are on the crystal's structure and ground state.", "The gap in r²SCAN+rVV10 is typically 20 to 30% too narrow, by our tests."], "caution": "Some of these results are doubtful; see the notes after them.", "structure": {"cell": {"a": 4.595, "c": 22.526}, "sites": [["Ba", "6c", 0, 0, 0.2473], ["Se", "3a", 0, 0, 0], ["S", "3b", 0, 0, 0.5]], "relaxed_in": "r²SCAN+rVV10", "starting_structure": "a calculated one from the Alexandria database"}, "values": {"host_band_gap_eV": 2.9, "stable_charges": [1, 0], "further_charges_may_be_stable": true, "transition_levels": [{"charges": "+1/0", "above_valence_band_eV": 2.87, "below_conduction_band_eV": 0.04, "kind": "shallow donor"}], "formation_energy_with_fermi_level_at_valence_band_top_eV": {"+1": -1.87, "0": 1.0}, "formation_energy_with_fermi_level_in_mid_gap_eV": -0.41, "growth_for_these_energies": {"favours_the_defect": "most", "chemical_potentials_from_elements_at_0_K_eV": {"F": -6.33, "S": -4.9}, "in_equilibrium_with": ["elemental Ba", "solid BaS from the Materials Project", "solid BaF₂ from the Materials Project"]}}, "ground_state": {"method": "r²SCAN+rVV10", "program": "our DFT code", "energy_above_hull_meV_per_atom": 4, "magnetic_order": "none"}, "notes_on_the_results": {"notes": ["Aligned by the mean electrostatic potential, HSE06's valence-band top lies 0.35 eV below r²SCAN+rVV10's, and its conduction-band bottom 0.28 eV above r²SCAN+rVV10's, whose gap is 2.27 eV with the supercell's settings. Unless it is said below, a deep level stays put while those edges move, so its depth changes by that edge's shift.", "The level (+1/0) is shallow: no deeper state of its electron was found by a search that began in PBEsol, and a hydrogen-like model with a calculated band mass of 0.41 free-electron masses binds it by roughly 0.036 eV.", "At a charge of +1, it has 3 Ba at 2.77 to 2.83 Å, where S had 6 Ba at 3.21 Å (of which 3 Ba are now 3.73 to 3.79 Å away), and lies 0.7 Å off the site.", "These energies put the crystal 4 meV per atom above its competing phases of other formulas, which is within the functional's error, so it is taken as level with them, which narrows the chemical potentials' range or fixes them.", "At a charge of −1 the extra electrons spread widely from each of the search's usual starting structures that settled in PBEsol, whose conduction band lies too low. So three distorted starting structures were relaxed again at a k-point where that band lies 0.28 eV higher. None gave a settled structure with those electrons localised in the gap. A DX centre isn't ruled out.", "F₂ is taken as no richer than at 1000 K and 1 bar, and all else is at 0 K. With the Fermi level less than 1.87 eV above the valence-band top its energy is below zero, so it would form until it had pushed the Fermi level back.", "Only the nearest neighbours are listed, so longer bonds may be left out. HSE06 often makes so wide a gap too narrow, by a few tenths of an eV or, in the widest, by over 2 eV, so levels may lie further from one edge or both than is given, and one just inside the true gap may be missed. The edges' error also passes into the formation energies of charged states, and of those with a shallow or localised carrier."], "on_the_method": {"known_error": "Twenty donors' levels were 0.15 eV from measured ones on average, but the seven deeper than 0.1 eV were 0.4 off and the worst 1.4; formation energies were 0.5 eV off for Schottky and Frenkel pairs, nearly all in halides, and a like calculation of neutral oxygen vacancies was 0.8 eV off."}}, "run_times": {"this_property": ["Our DFT code, r²SCAN single point, 2 runs (4 atoms): 4 s (64 k-points) and 5 s (256 k-points) on 4 vCPUs (AMD EPYC).", "Our DFT code, r²SCAN single point with band energies, 2 runs (4 atoms, 64 k-points): 5 s (bands at 9 k-points) and 6 s (bands at 48 k-points) on 4 vCPUs (AMD EPYC).", "Our DFT code, HSE06 single point (4 atoms, 64 k-points): 10 s on 16 vCPUs (Intel Xeon).", "Our DFT code, r²SCAN single point with band energies (4 atoms, 196 k-points, bands at 4 k-points): 10 s on 4 vCPUs (Intel Xeon).", "Our DFT code, r²SCAN DFPT Γ-point phonons, permittivity and Born charges with their ground state (4 atoms, 108 k-points, further k-points of its own for the field's response): 57 s on 4 vCPUs (Intel Xeon).", "pydefect, finite-size charge corrections, 8 runs: 2 s each on 4 vCPUs (AMD EPYC), summing to 16 s.", "Its runs, timed or not, include those on the perfect crystal, and any on an element, but not those behind its hull of competing phases."]}}